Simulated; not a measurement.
{"formula": "Cu2NiSnS4", "space_group": "P1", "property": "relaxed structure and formation energy", "method": {"name": "r²SCAN", "program": "dft", "known_error": "On magnetic metals in our tests, it missed measured formation enthalpies by 0.08 eV per atom and volumes by 2% on average. Its competing phases and elements may have used any of our builds. Put on one zero, their energies agreed within 0.13 meV per atom in nine of ten, but about one magnetic run in fifty ended in another state."}, "notes": ["A learned potential took the relaxation's first steps, and DFT finished it. No distortion of lower symmetry was looked for, except any that an order of spins or orbitals brings, so the crystal may be unstable against one.", "The values with spin–orbit coupling rest on a further run, with no atom moved and the spins started along c. All the others leave it out.", "The hull is built from a list of measured and predicted phases of these elements, in the same method. Most of those were relaxed by a learned potential and then loosely by DFT, which in a few left the potential's cell as it was.", "In our tests the cohesive energies of 22 transition metals missed by 0.4 eV per atom on average, and a compound carries its elements' errors in proportion.", "The states at the Fermi level are averaged over about 0.1 eV.", "A label such as Cu1 counts that element's sites, in the structure's order.", "Without a U, r²SCAN can turn an insulating sulfide or selenide with moments into a metal, as r²SCAN did GaV₄S₈ in our tests, though most such metals had no gap in HSE06 either.", "r²SCAN can give a metal moments that are too large, or that the real one lacks, and can choose the wrong order."], "caution": "Some of these results are doubtful; see the notes after them.", "structure": {"cell": {"a": 5.268, "b": 5.387, "c": 6.509, "alpha": 67.06, "beta": 66.41, "gamma": 89.67}, "sites": [["Cu", "1a", 0, 0, 0], ["Cu", "1a", 0.2515, 0.7316, 0.5076], ["Ni", "1a", 0.7752, 0.2355, 0.5018], ["Sn", "1a", 0.4993, 0.4783, 0.009], ["S", "1a", 0.1015, 0.6238, 0.2608], ["S", "1a", 0.3778, 0.3491, 0.7351], ["S", "1a", 0.6271, 0.0889, 0.2792], ["S", "1a", 0.8841, 0.8698, 0.7496]], "relaxed_in": "r²SCAN", "before_relaxation": {"source": "a calculated one from the Materials Project", "space_group": "I-4", "cell": {"a": 5.363, "c": 10.833}, "sites": [["Cu", "2a", 0, 0, 0], ["Cu", "2c", 0, 0.5, 0.25], ["Ni", "2b", 0, 0, 0.5], ["Sn", "2d", 0, 0.5, 0.75], ["S", "8g", 0.2294, 0.2595, 0.3848]]}}, "values": {"formation_energy_eV_per_atom": -0.436, "energy_above_hull_meV_per_atom": 18, "cohesive_energy_eV_per_atom": 3.88, "band_gap_eV": 0.0, "states_at_fermi_level_per_eV_per_atom": 0.1, "unenhanced_sommerfeld_coefficient_mJ_per_K2_per_mol_of_atoms": 0.24, "density_g_per_cm3": 4.68, "volume_Å3_per_atom": 19.18, "magnetic_order": "antiferromagnetic", "kind_of_order_is_decided_in_this_method": false, "net_moment_μB_per_formula_unit": 0.0, "formation_energy_with_spin_orbit_eV_per_atom": -0.434, "band_gap_with_spin_orbit_eV": 0.0, "states_at_fermi_level_with_spin_orbit_per_eV_per_atom": 0.1, "dimensions_of_bonding": 3, "is_polar": true, "nearest_neighbours_Å": {"Ni–S": 2.25, "Cu–S": 2.28, "Sn–S": 2.43}, "neighbours": {"Cu1 and Cu2": "4 S at 2.28 to 2.30 Å [CuS₄ tetrahedron, angles 101 to 117°]", "Ni": "4 S at 2.25 to 2.29 Å [NiS₄ tetrahedron, angles 102 to 118°]", "Sn": "4 S (1 at 2.43, 2 at 2.44 and 1 at 2.45 Å) [SnS₄ tetrahedron]", "S1, S2, S3 and S4": "1 Ni at 2.25 to 2.29 Å, 2 Cu at 2.28 to 2.30 Å and 1 Sn at 2.43 to 2.45 Å"}, "shortest_distances_of_other_pairs_Å": {"Cu–Ni": 3.66, "Cu–Sn": 3.68, "Ni–Sn": 3.68, "Cu–Cu": 3.78}, "lowest_mixture_of_other_formulas": [{"formula": "Cu3SnS4", "space_group": "I-42m", "share_of_atoms": 0.615, "formation_energy_eV_per_atom": -0.435, "structure_is_from": "Alexandria"}, {"formula": "NiS", "space_group": "P6_3/mmc", "share_of_atoms": 0.192, "formation_energy_eV_per_atom": -0.486}, {"formula": "Cu2NiSn3S8", "space_group": "R-3m", "share_of_atoms": 0.135, "formation_energy_eV_per_atom": -0.503, "structure_is_from": "the Materials Project"}, {"formula": "NiSnS", "space_group": "P2_13", "share_of_atoms": 0.058, "formation_energy_eV_per_atom": -0.421, "structure_is_by_analogy": true}], "energy_above_that_mixture_meV_per_atom": 18}, "measured": ["Measured on Cu2NiSnS4 (phase not stated): optical gap 1.35 eV (direct, Cu-rich and Ni-poor film, Tauc plot)."], "notes_on_the_results": {"notes": ["The crystal's relaxation began in space group I-4 with 8 atoms in the primitive cell, and didn't keep that symmetry.", "Through its 4 S, each Cu shares corners with 4 Cu (Cu–S–Cu 112°), 4 Ni and 4 Sn. Through its 4 S, Ni shares corners with 8 Cu and 4 Sn. Through its 4 S, Sn shares corners with 8 Cu and 4 Ni.", "The formation energy is relative to fcc Cu, ferromagnetic fcc Ni, grey Sn and orthorhombic S₈.", "No other structure of this formula was found to lie lower.", "The magnetic order is undecided, since the states that were compared may fill their orbitals differently.", "It has no gap, as the valence and conduction bands overlap, by at least 0.27 eV.", "With spin–orbit coupling it has no gap, as the valence and conduction bands overlap by at least 0.27 eV. Without it there is none, as they overlap by at least 0.27 eV. The two overlaps come from different k-points, so a change in them needn't all be the coupling's."]}, "run_times": {"relaxation_and_ground_state": ["r²SCAN single point, 13 runs: from 8 s (8 atoms, 288 k-points, light settings) to 21 min (32 atoms, 128 k-points, spin-polarised, light settings) on 4 vCPUs, summing to 36 min.", "r²SCAN single point, 4 runs (spin-polarised): from 94 s (16 atoms, 512 k-points) to 5.4 min (32 atoms, 256 k-points) on 16 vCPUs (AMD EPYC), summing to 13 min.", "r²SCAN single point (16 atoms, 144 k-points, spin-polarised, light settings): 4 s on one H100 GPU.", "r²SCAN relaxation, 3 runs (spin-polarised): from 22 s (8 atoms, 245 k-points, 5 steps) to 2.0 min (16 atoms, 128 k-points, 6 steps) on 4 vCPUs (AMD EPYC 9R45), summing to 4.0 min.", "r²SCAN relaxation, 3 runs (spin-polarised): from 78 s (16 atoms, 140 k-points, 5 steps) to 5.9 min (32 atoms, 72 k-points, 9 steps) on 16 vCPUs (AMD EPYC), summing to 9.8 min.", "r²SCAN single point (8 atoms, 128 k-points, spin-polarised, light settings): 41 s on 4 vCPUs (Intel Xeon 6975P-C).", "r²SCAN single point with band energies, 3 runs (16 atoms, 512 k-points, spin-polarised): from 2.4 min (bands at 15 k-points) to 3.9 min (bands at 412 k-points) on 16 vCPUs (AMD EPYC), summing to 9.6 min.", "r²SCAN single point with density of states (16 atoms, 72 k-points, 576-point k-mesh for the density of states, spin-polarised): 60 s on 16 vCPUs (AMD EPYC).", "r²SCAN+SOC single point with density of states (16 atoms, 72 k-points, 576-point k-mesh for the density of states): 15 s on one H100 GPU.", "r²SCAN+SOC single point with band energies (16 atoms, 72 k-points, bands at 14 k-points): 6.7 min on 4 vCPUs (Intel Xeon 6975P-C).", "Together these used 12 vCPU-hours and 19 s of an H100."]}}